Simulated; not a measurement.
{"formula": "BaTa4O6", "space_group": "P4/mmm", "property": "vacancy", "of": {"defect": "Ba vacancy", "charge": 0}, "method": {"name": "r²SCAN supercell, relaxed in a fixed cell", "program": "dft", "known_error": "In 25 pure metals the vacancy's energy was 0.3 eV from the measured one on average and up to 1.1 eV off; no alloy or metallic compound was checked, and of magnetic compounds only two oxides, whose O vacancies were 0.3 and 0.9 eV too high."}, "notes": ["It is in a supercell of 66 atoms that repeats every 9.4 Å.", "In the compound the chemical potential of Ba is at most its element's, and wherever it is lower, the vacancy costs less by as much.", "The values leave out spin–orbit coupling."], "structure": {"cell": {"a": 4.182, "c": 8.185}, "sites": [["Ba", "1a", 0, 0, 0], ["Ta", "2e", 0, 0.5, 0.5], ["Ta", "2h", 0.5, 0.5, 0.2553], ["O", "1b", 0, 0, 0.5], ["O", "1c", 0.5, 0.5, 0], ["O", "4i", 0, 0.5, 0.2411]], "relaxed_in": "r²SCAN", "starting_structure": "a calculated one from the Alexandria database"}, "values": {"formation_energy_with_its_atom_put_in_its_element_eV": 3.36, "the_same_with_no_atom_moved_eV": 4.17, "element_as": "bcc Ba (space group Im-3m)", "change_of_net_moment_muB": 0.0}, "ground_state": {"method": "r²SCAN", "program": "dft", "energy_above_hull_meV_per_atom": 18, "magnetic_order": "none"}, "notes_on_the_results": {"notes": ["Relaxing moves the nearest atoms: 12 O by 0.06 Å outwards on average.", "A learned potential (PET-OMat) gave DFT its first guess, and found no other low minimum by pushing the atoms around this vacancy."]}, "run_times": {"this_property": ["The learned potential PET-OMat, relaxations of a supercell with a vacancy (65 atoms, 1 defect position): 50 s on 16 vCPUs (AMD EPYC).", "r²SCAN relaxation in a fixed cell, 2 runs (3×3×3 k-mesh): 27 s (65 atoms, 4 steps) and 30 s (66 atoms, 5 steps) on 16 vCPUs (AMD EPYC).", "r²SCAN single point, 4 runs (65 atoms): from 23 s (3×3×3 k-mesh) to 1.7 min (180 k-points) on 16 vCPUs (AMD EPYC), summing to 3.6 min.", "r²SCAN single point, 2 runs (11 atoms): 9 s (162 k-points) and 36 s (1,080 k-points) on 4 vCPUs (AMD EPYC).", "Together these used 89 vCPU-minutes.", "Its runs, timed or not, include those on the perfect crystal, but not any shared ones behind its element's energy."]}}